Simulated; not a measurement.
{"material": "ZrO2 with In on 6.25% of the cation sites and Nb on 6.25% of the cation sites, stress-free", "series": ["Fluorite oxides with 2 In on cation sites and 2 Nb on cation sites, in a cell of 32 formula units, stress-free: the host changes", "ZrO2 with 2 X on cation sites and 2 Nb on cation sites, in a cell of 32 formula units, stress-free: the element X changes", "ZrO2 with n In on cation sites and n Nb on cation sites, in a cell of 32 formula units, stress-free: the number n changes"], "method": "Plane-wave PAW DFT in our DFT code, with static nuclei, in a neutral periodic cell of 32 formula units, Zr28In2Nb2O64. Structures were searched with the learned potential PET-MAD, which also proposed the steps, and relaxed on r²SCAN+rVV10's forces at the k-point (¼, ¼, ¼). Values in r²SCAN, PBEsol and LDA are each relaxed again in that functional, on its own lattice, and HSE06's are single points on the r²SCAN+rVV10 structures. Energies, gaps and charges are taken on four k-points that include Γ, after a search for lower electronic states, which also tries spin in the main method, and in the others if the gap is narrow. A gap is between the last filled and the first empty level there, a defect's included. The smooth cutoff is centred at 570 eV, or 510 eV in HSE06. The cell's edges are free and its angles held. The polar phase's long axis is a, its polar and spacer layers alternate along b, and its polar axis is c. Space groups are those of the pure oxides. The starting state was tested for a plateau by relaxing its atoms further, towards 0.001 eV/Å, and then its cell if they moved, and any fall of over 0.5 meV per formula unit was kept. The reversed states and any minimum on a route weren't tested so. The cations are in one fixed quasi-random arrangement. Coordinations are Hoppe's effective ones, with their weighted bond lengths. The dopants' and vacancies' sites aren't searched again in the reversed state, so it can differ in energy. Uniform reversal is a climbing elastic band on which the rows of anions along c are held in step, as is the ions' net shift along a and b. The atoms are otherwise free. A barrier is its top over the starting state. That top wasn't tested for a second unstable direction, so a lower way may lie beside it. The polarisation is half the charge that a reversal moves along c, by Berry phases. Those phases, and the images' and the reversed state's energies, are at (¼, ¼, ¼). The steepest slope is the field along c at which the band's own path would run downhill throughout. Nothing is relaxed in a field, so it only estimates the intrinsic coercive field. Real films switch by nuclei and moving walls, at lower fields. The free path holds no atoms, and its barrier depends on the cell's size. It was searched with PET-MAD, on which its way between the saddles rests. The other methods have only the saddle that is highest in the main one.", "known_errors": ["The checks against measurements give mean differences, for r²SCAN+rVV10 unless another method is named. Our marks were set beforehand. A value's is in brackets, and changes between compositions or stresses have to be within 50% of their size, with 80% going the right way.", "The polarisation by the tetragonal route, against spontaneous ones inferred from Y-doped HfO2 films: 12% off on 3 values (mark 20%). This met our marks.", "That polarisation, against √3 times the remanent one of (111) HfO2 films with Ce, Y or Zr: 2.1 times as large on 5 values (mark 20%); the changes are 46% off; 2 of 2 go the right way. This missed our marks. A remanent value counts only the part of a film that is polar and switches.", "The steepest slope of a uniform reversal's energy against its polarisation, on the route where it's least, against the coercive fields along c of (111) HfO2 films with Ce, Y or Zr: 7.7 times as large on 5 values (mark 50%). This missed our marks. Films switch by nuclei and moving walls.", "Barriers have no measured values. Other dopants weren't checked, nor the effects of vacancies or strain.", "VASP's r²SCAN+rVV10 differs by 4% on 22 barriers (of 74 meV per formula unit on average).", "In undoped crystals, on 24 barriers (of 106 meV per formula unit on average), the differences from the RPA are 5% for r²SCAN+rVV10, 7% for r²SCAN, 5% for PBEsol, 9% for LDA and 12% for HSE06.", "The free path is searched twice, the second time harder, and the lower sound one is kept. ", "Our DFT code warns that the Berry phases' mesh is coarse, but 2×2×4 k-points changed 15 polarisations by 0.3% at most.", "Another quasi-random arrangement of the dopants changed 48 uniform barriers by 11% on average, and 37 meV per formula unit at most."], "starting_state": {"r²SCAN+rVV10": {"a_b_c_A": [5.27, 5.052, 5.08], "volume_per_cation_site_A3": 33.81, "by_element": {"In": {"coordination": 6.5, "bond_A": 2.195, "bader_charge_e": 2.03}, "Zr": {"coordination": 6.7, "bond_A": 2.145, "bader_charge_e": 2.69}, "Nb": {"coordination": 6.4, "bond_A": 2.042, "bader_charge_e": 2.88}, "O": {"coordination": 3.4, "bond_A": 2.137, "bader_charge_e": -1.33}}, "mean_anion_shifts_from_fluorite_A": {"tetragonal_along_a": 0.362, "polar_along_c": 0.285, "antipolar_along_c": 0.282}}, "gap_eV": {"r²SCAN+rVV10": 3.6, "HSE06": 4.7}}, "uniform_reversal": {"by the tetragonal structure": {"motion": "The threefold oxygens go back through their fluorite sites, and the same layers end polar.", "barrier_meV_per_formula_unit": {"r²SCAN+rVV10": 37.6, "r²SCAN": 35.3, "PBEsol": 37.5, "LDA": 36.8, "HSE06": 34.9}, "polarisation_uC_per_cm2": {"r²SCAN+rVV10": 53.6, "r²SCAN": 51.2, "PBEsol": 54.2, "LDA": 56.5}, "steepest_slope_as_a_field_there_and_back_MV_per_cm": {"r²SCAN+rVV10": [9.4, 9.9], "r²SCAN": [8.6, 9.1], "PBEsol": [9.6, 10.2], "LDA": [9.9, 10.5]}, "reversed_state's_energy_meV_per_formula_unit": {"r²SCAN+rVV10": -0.9, "r²SCAN": -0.8, "PBEsol": -0.8, "LDA": -0.9}, "r²SCAN+rVV10": {"tetragonal_minimum": "yes", "anions'_mean_travel_against_the_cations_A": 0.572, "effective_charge_of_an_anion_over_that_travel_e": -1.98, "images": {"charge_switched_uC_per_cm2": [0.0, 7.5, 14.8, 22.5, 30.8, 41.2, 54.1, 66.7, 77.2, 85.1, 92.5, 99.7, 107.2], "energy_meV_per_formula_unit": [0.0, 6.2, 20.0, 32.9, 37.7, 32.8, 27.4, 32.7, 37.7, 33.1, 19.8, 5.6, -0.9], "largest_force_left_eV_per_A": 0.03}}, "top": {"r²SCAN+rVV10": {"a_b_c_A": [5.255, 5.083, 5.088], "volume_per_cation_site_A3": 33.98, "by_element": {"In": {"coordination": 6.0, "bond_A": 2.177, "bader_charge_e": 2.03}, "Zr": {"coordination": 6.3, "bond_A": 2.135, "bader_charge_e": 2.69}, "Nb": {"coordination": 5.2, "bond_A": 1.98, "bader_charge_e": 2.87}, "O": {"coordination": 3.1, "bond_A": 2.125, "bader_charge_e": -1.33}}, "mean_anion_shifts_from_fluorite_A": {"tetragonal_along_a": 0.319, "polar_along_c": -0.121, "antipolar_along_c": -0.093}}, "gap_eV": {"r²SCAN+rVV10": 3.72, "HSE06": 4.82}}}, "with the layers changing roles": {"motion": "The spacer layers turn polar as the polar ones turn into spacers. Halfway is the Pbcn structure, or the tetragonal one where the antipolar shift vanishes.", "barrier_meV_per_formula_unit": {"r²SCAN+rVV10": 87.8, "r²SCAN": 60.3, "PBEsol": 87.9, "HSE06": 41.9}, "HSE06_along_the_band": {"about": "The r²SCAN+rVV10 top is image 7, where the start is 0. HSE06 was run on each inner image whose r²SCAN+rVV10 energy over the start is positive and exceeds 80% of HSE06's at that top, and its highest counts as its top. Its own path wasn't relaxed.", "energy_by_image_meV_per_formula_unit": {"2": 23.7, "3": 39.5, "4": 39.3, "5": 30.1, "6": 22.9, "7": 32.8, "8": 41.9, "9": 41.8, "10": 25.7}}, "another_way": "In r²SCAN+rVV10 this band keeps an antipolar shift halfway, as the Pbcn structure does. A second band to the same state, begun by the tetragonal structure, has a barrier of 41.9 meV per formula unit. So this route's other values aren't for the lowest way to that state.", "polarisation_uC_per_cm2": {"r²SCAN+rVV10": 53.6, "r²SCAN": 51.3, "PBEsol": 54.3, "LDA": 56.6}, "steepest_slope_as_a_field_there_and_back_MV_per_cm": {"r²SCAN+rVV10": [13.6, 13.1], "r²SCAN": [10.5, 10.4], "PBEsol": [13.5, 12.9]}, "reversed_state's_energy_meV_per_formula_unit": {"r²SCAN+rVV10": 1.4, "r²SCAN": 1.6, "PBEsol": 1.5, "LDA": 1.5}, "no_field": "In LDA the band takes another way, or is too irregular for one.", "antipolar_shift_near_halfway_A": {"r²SCAN+rVV10": 0.35, "r²SCAN": 0.37, "PBEsol": 0.34, "LDA": 0.0}, "r²SCAN+rVV10": {"anions'_mean_travel_against_the_cations_A": 0.573, "effective_charge_of_an_anion_over_that_travel_e": -1.98, "images": {"charge_switched_uC_per_cm2": [0.0, 10.8, 23.3, 34.5, 43.8, 51.1, 53.9, 54.0, 62.6, 72.5, 84.0, 96.6, 107.3], "energy_meV_per_formula_unit": [0.0, 11.1, 41.5, 71.4, 85.6, 87.7, 87.4, 87.8, 85.9, 71.9, 42.4, 12.4, 1.4], "largest_force_left_eV_per_A": 0.04}}, "top": {"r²SCAN+rVV10": {"a_b_c_A": [5.589, 5.025, 5.162], "volume_per_cation_site_A3": 36.24, "by_element": {"In": {"coordination": 5.8, "bond_A": 2.154, "bader_charge_e": 2.03}, "Zr": {"coordination": 5.7, "bond_A": 2.093, "bader_charge_e": 2.7}, "Nb": {"coordination": 5.5, "bond_A": 1.978, "bader_charge_e": 2.9}, "O": {"coordination": 2.8, "bond_A": 2.087, "bader_charge_e": -1.33}}, "mean_anion_shifts_from_fluorite_A": {"tetragonal_along_a": 0.508, "polar_along_c": -0.004, "antipolar_along_c": 0.315}}, "gap_eV": {"r²SCAN+rVV10": 4.05, "HSE06": 5.15}}}, "across the cation planes": {"motion": "The threefold oxygens go on through a plane of cations, by the Pbcm structure. That moves charge the opposite way to the other two routes.", "barrier_meV_per_formula_unit": {"r²SCAN+rVV10": 122.9, "r²SCAN": 135.4, "PBEsol": 127.8, "LDA": 124.5, "HSE06": 155.1}, "polarisation_uC_per_cm2": {"r²SCAN+rVV10": 66.8, "r²SCAN": 68.5, "PBEsol": 66.6, "LDA": 66.2}, "steepest_slope_as_a_field_there_and_back_MV_per_cm": {"r²SCAN+rVV10": [13.4, 13.2], "r²SCAN": [14.3, 13.9], "PBEsol": [14.1, 13.7], "LDA": [14.2, 13.9]}, "reversed_state's_energy_meV_per_formula_unit": {"r²SCAN+rVV10": 1.1, "r²SCAN": 1.4, "PBEsol": 1.3, "LDA": 1.1}, "r²SCAN+rVV10": {"anions'_mean_travel_against_the_cations_A": 0.698, "effective_charge_of_an_anion_over_that_travel_e": -2.02, "images": {"charge_switched_uC_per_cm2": [0.0, 8.7, 19.0, 32.1, 48.2, 66.4, 84.5, 100.9, 114.5, 125.1, 133.6], "energy_meV_per_formula_unit": [0.0, 7.8, 31.4, 68.4, 106.2, 122.8, 106.7, 69.9, 32.5, 8.4, 1.1], "largest_force_left_eV_per_A": 0.04}}, "top": {"r²SCAN+rVV10": {"a_b_c_A": [5.287, 4.999, 4.995], "volume_per_cation_site_A3": 33.0, "by_element": {"In": {"coordination": 5.9, "bond_A": 2.164, "bader_charge_e": 2.02}, "Zr": {"coordination": 6.2, "bond_A": 2.131, "bader_charge_e": 2.68}, "Nb": {"coordination": 5.7, "bond_A": 1.996, "bader_charge_e": 2.86}, "O": {"coordination": 3.0, "bond_A": 2.108, "bader_charge_e": -1.32}}, "mean_anion_shifts_from_fluorite_A": {"tetragonal_along_a": 0.369, "polar_along_c": 0.622, "antipolar_along_c": 0.621}}, "gap_eV": {"r²SCAN+rVV10": 3.78, "HSE06": 4.8}}}}, "easiest_uniform_route": {"r²SCAN+rVV10": "by the tetragonal structure", "PBEsol": "by the tetragonal structure", "HSE06": "by the tetragonal structure", "note": "r²SCAN+rVV10 counts the second band with the layers changing roles. The other methods have only the first bands."}, "lowest_free_path_found": {"search": "PET-MAD relaxed 14 paths, towards 3 reversed states. The one that was kept, by its r²SCAN+rVV10 top, began as the route by the tetragonal structure, taken as a moving front. It has 2 high summits in PET-MAD, of which r²SCAN+rVV10 refined 1. No path began from the second, lower band with the layers changing roles, which might have led to a lower one.", "barrier_meV_per_formula_unit": {"r²SCAN+rVV10": 36.1, "r²SCAN": 33.8, "PBEsol": 35.8, "LDA": 34.4, "HSE06": 33.2}, "note": "Its rows of oxygen are in step at its top, as at a saddle of uniform reversal, though a single atom can lead the motion there.", "r²SCAN+rVV10": {"barrier_eV_per_cell": 1.16, "rows_of_oxygen_at_the_top": {"under a fifth of the way": 0, "on their way": 8, "over four fifths of the way": 0}}, "top": {"r²SCAN+rVV10": {"a_b_c_A": [5.255, 5.082, 5.089], "volume_per_cation_site_A3": 33.98, "by_element": {"In": {"coordination": 6.0, "bond_A": 2.177, "bader_charge_e": 2.03}, "Zr": {"coordination": 6.3, "bond_A": 2.136, "bader_charge_e": 2.69}, "Nb": {"coordination": 5.3, "bond_A": 1.986, "bader_charge_e": 2.87}, "O": {"coordination": 3.1, "bond_A": 2.126, "bader_charge_e": -1.33}}, "mean_anion_shifts_from_fluorite_A": {"tetragonal_along_a": 0.319, "polar_along_c": -0.121, "antipolar_along_c": -0.095}}, "gap_eV": {"r²SCAN+rVV10": 3.71, "HSE06": 4.8}}}, "changes": {"from": "ZrO2, stress-free", "the barrier to uniform reversal by the tetragonal structure, in meV per formula unit": {"r²SCAN+rVV10": -4.6, "r²SCAN": -5.5, "PBEsol": -4.0, "LDA": -2.2, "HSE06": -6.2, "methods_agree_on_the_sign": "yes"}, "the barrier to uniform reversal with the layers changing roles, in meV per formula unit": {"r²SCAN+rVV10": -21.3, "r²SCAN": -18.9, "PBEsol": -20.1, "HSE06": -17.6, "methods_agree_on_the_sign": "yes among these, but there is no value in LDA", "note": "The other case's record lists a doubt on this."}, "the barrier to uniform reversal across the cation planes, in meV per formula unit": {"r²SCAN+rVV10": -6.2, "r²SCAN": -7.0, "PBEsol": -7.0, "LDA": -6.2, "HSE06": -8.7, "methods_agree_on_the_sign": "yes"}, "the barrier on the lowest free path found, in meV per formula unit": {"r²SCAN+rVV10": -6.1, "r²SCAN": -7.0, "PBEsol": -5.8, "LDA": -3.9, "HSE06": -7.7, "methods_agree_on_the_sign": "yes"}, "the polarisation that reverses by the tetragonal structure, in μC/cm²": {"r²SCAN+rVV10": -0.1, "r²SCAN": -0.5, "PBEsol": -0.3, "LDA": 0.1, "methods_agree_on_the_sign": "too close to tell"}, "the polarisation that reverses across the cation planes, in μC/cm²": {"r²SCAN+rVV10": 0.3, "r²SCAN": 0.7, "PBEsol": 0.4, "LDA": 0.1, "methods_agree_on_the_sign": "too close to tell"}}, "r²SCAN+rVV10_structure_at_the_top_by_the_tetragonal_structure": {"cell_A": [[10.509, 0.0, 0.0], [0.0, 10.167, 0.0], [0.0, 0.0, 10.176]], "fractional_positions": {"In": "0.9942 0.0005 0.0281; 0.4957 0.5045 0.5285", "Zr": "0.9930 0.0049 0.5236; 0.0008 0.2432 0.2706; 0.0072 0.2436 0.7776; 0.9916 0.4967 0.0251; 0.9968 0.5052 0.5259; 0.0035 0.7517 0.2739; 0.0074 0.7466 0.7807; 0.2597 0.0043 0.2741; 0.2543 0.0039 0.7777; 0.2437 0.2450 0.0268; 0.2452 0.2473 0.5303; 0.2535 0.5001 0.7776; 0.2452 0.7433 0.0280; 0.2390 0.7538 0.5247; 0.4969 0.0048 0.0274; 0.4915 0.0024 0.5268; 0.5075 0.2485 0.2802; 0.5068 0.2525 0.7742; 0.4945 0.5018 0.0252; 0.5105 0.7456 0.2780; 0.7535 0.0000 0.2765; 0.7558 0.0042 0.7783; 0.7405 0.2459 0.0261; 0.7441 0.2450 0.5270; 0.7594 0.5033 0.2776; 0.7581 0.4992 0.7702; 0.7473 0.7484 0.0259; 0.7469 0.7471 0.5272", "Nb": "0.2599 0.5049 0.2812; 0.5065 0.7443 0.7767", "O": "0.1493 0.1179 0.1543; 0.1023 0.1301 0.4037; 0.1466 0.1177 0.6502; 0.1066 0.1156 0.8994; 0.0831 0.3518 0.1230; 0.1706 0.3755 0.3769; 0.0923 0.3618 0.6286; 0.1600 0.3595 0.8797; 0.1564 0.6052 0.1551; 0.1036 0.6236 0.3989; 0.1513 0.6173 0.6492; 0.1029 0.6153 0.9043; 0.0945 0.8495 0.1252; 0.1562 0.8716 0.3801; 0.0822 0.8585 0.6267; 0.1711 0.8514 0.8710; 0.3980 0.1374 0.1486; 0.3535 0.1328 0.4002; 0.3963 0.1384 0.6489; 0.3542 0.1225 0.9033; 0.3290 0.3976 0.1372; 0.4126 0.3935 0.3757; 0.3431 0.3890 0.6370; 0.4054 0.3786 0.8912; 0.4009 0.6373 0.1445; 0.3457 0.6337 0.3893; 0.4017 0.6512 0.6489; 0.3543 0.6283 0.8946; 0.3406 0.8936 0.1228; 0.4094 0.8840 0.3800; 0.3294 0.9015 0.6206; 0.4199 0.8784 0.8721; 0.6443 0.1139 0.1465; 0.6015 0.1161 0.3988; 0.6449 0.1154 0.6472; 0.6019 0.1227 0.8974; 0.5820 0.3583 0.1284; 0.6694 0.3541 0.3734; 0.5994 0.3651 0.6361; 0.6571 0.3730 0.8868; 0.6504 0.6143 0.1437; 0.6076 0.6164 0.3972; 0.6511 0.6279 0.6567; 0.5955 0.6271 0.8954; 0.5922 0.8645 0.1386; 0.6561 0.8658 0.3925; 0.5789 0.8620 0.6446; 0.6603 0.8671 0.8884; 0.8892 0.1296 0.1503; 0.8517 0.1299 0.3984; 0.8972 0.1344 0.6464; 0.8500 0.1399 0.8926; 0.8357 0.3852 0.1298; 0.9193 0.3908 0.3768; 0.8429 0.3895 0.6257; 0.9112 0.3888 0.8760; 0.9023 0.6255 0.1509; 0.8544 0.6331 0.4005; 0.9007 0.6331 0.6492; 0.8501 0.6301 0.8989; 0.8419 0.8749 0.1433; 0.9078 0.8865 0.3838; 0.8328 0.8926 0.6294; 0.9088 0.8855 0.8801"}}, "notes_on_the_results": {"doubts": ["In LDA the band with the layers changing roles settled on another way than in r²SCAN+rVV10, so its top (41.4 meV per formula unit) isn't counted as this route's barrier."]}, "run_times": ["tighter r²SCAN+rVV10 relaxations of the phases in our DFT code, 13 runs (96 atoms): 46 to 468 s each on 8 vCPUs (AMD EPYC, Intel Xeon).", "one route's r²SCAN+rVV10 relaxations and elastic bands in our DFT code, with starts and steps from PET-MAD, 4 runs (96 atoms): 1,294 to 2,396 s each on 8 vCPUs (Intel Xeon).", "a search for paths with PET-MAD, and its r²SCAN+rVV10 saddles in our DFT code, 2 runs (96 atoms): 1,152 to 1,627 s each on 16 vCPUs (Intel Xeon).", "r²SCAN+rVV10 single points in our DFT code, with a search for lower electronic states and Bader charges (96 atoms): 1,831 s on 16 vCPUs (AMD EPYC).", "the phases, bands and saddle relaxed again in r²SCAN, in our DFT code, with steps from PET-MAD (96 atoms): 3,185 s on 8 vCPUs (Intel Xeon).", "tighter r²SCAN relaxations of the phases in our DFT code (96 atoms): 218 s on 8 vCPUs (Intel Xeon).", "r²SCAN single points in our DFT code, with a search for lower electronic states (96 atoms): 249 s on 16 vCPUs (AMD EPYC).", "the phases, bands and saddle relaxed again in PBEsol, in our DFT code, with steps from PET-MAD (96 atoms): 1,816 s on 8 vCPUs (AMD EPYC).", "tighter PBEsol relaxations of the phases in our DFT code (96 atoms): 129 s on 8 vCPUs (AMD EPYC).", "PBEsol single points in our DFT code, with a search for lower electronic states (96 atoms): 152 s on 16 vCPUs (Intel Xeon).", "the phases, bands and saddle relaxed again in LDA, in our DFT code, with steps from PET-MAD (96 atoms): 1,716 s on 8 vCPUs (Intel Xeon).", "tighter LDA relaxations of the phases in our DFT code (96 atoms): 106 s on 8 vCPUs (AMD EPYC).", "LDA single points in our DFT code, with a search for lower electronic states (96 atoms): 138 s on 16 vCPUs (AMD EPYC).", "HSE06 single points in our DFT code, with a search for lower electronic states (96 atoms): 2,638 s on 16 vCPUs (AMD EPYC).", "r²SCAN+rVV10 single points in our DFT code, with a search for lower electronic states and Berry phases (96 atoms): 1,615 s on 16 vCPUs (Intel Xeon).", "r²SCAN single points in our DFT code, with a search for lower electronic states and Berry phases (96 atoms): 1,511 s on 16 vCPUs (AMD EPYC 9755).", "PBEsol single points in our DFT code, with a search for lower electronic states and Berry phases (96 atoms): 469 s on 16 vCPUs (AMD EPYC 9755).", "LDA single points in our DFT code, with a search for lower electronic states and Berry phases (96 atoms): 391 s on 16 vCPUs (Intel Xeon).", "r²SCAN+rVV10 single points in our DFT code, with a search for lower electronic states, 3 runs (96 atoms): 102 to 172 s each on 16 vCPUs (Intel Xeon, Intel Xeon 6975P-C).", "HSE06 single points in our DFT code, with a search for lower electronic states (96 atoms): 64 s on one H100."]}